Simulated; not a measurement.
{"formula": "Ca3Al2P4", "space_group": "C2/c", "property": "point defect", "of": {"defect": "interstitial H"}, "method": {"name": "DD-RSH-CAM supercell at one k-point, with the atoms held where r²SCAN left them after a search in PBEsol, and corrected for its size", "program": "VASP 6.6.1, with our DFT code for the band gap and the permittivities, and pydefect 0.10.1 for the correction", "known_error": "Hydrogen's levels were 0.13 eV from measured ones on average in eight semiconductors."}, "notes": ["Charges from +1 to −1 were calculated, in a supercell of 54 atoms whose images lie 9.8 Å apart. There, at one mean-value k-point, away from Γ, VASP relaxed twelve defect structures with PBEsol, and then, with r²SCAN, the best at each charge that the defect held. A relaxation stops, often at its first step in the second functional, once it is predicted to gain under 4 meV more in the first or 8 meV in the second, and that gain is counted. One that runs out of steps may have up to 50 meV left. The size correction (after Kumagai and Oba) uses a static permittivity of 14 to 22 by axis.", "VASP then ran DD-RSH-CAM on four of the defect's structures and on the perfect cell, with the atoms held. Those are the states that were stable in r²SCAN or might become so, and the hybrid hasn't tested any other charge. The valence-band top is the perfect cell's highest level, moved by r²SCAN's step from its k-point to the true top, and the gap of 2.1 eV is DD-RSH-CAM's by our DFT code. DD-RSH-CAM's share of exact exchange falls from 100% at short range to 13% at long range, which is the inverse of the crystal's electronic permittivity, and is half way between at 0.4 Å.", "Only its likeliest places were calculated, so a lower one may have been missed. Only the nearest neighbours are listed, so longer bonds may be left out.", "The remaining notes are on the crystal's structure and ground state.", "The gap in r²SCAN is typically 20 to 30% too narrow, by our tests."], "values": {"host_band_gap_eV": 2.12, "stable_charges": [1, -1], "transition_levels": [{"charges": "+1/-1", "above_valence_band_eV": 1.3, "below_conduction_band_eV": 0.83}]}, "structure": {"cell": {"a": 12.631, "b": 9.821, "c": 6.46, "beta": 90.39}, "sites": [["Ca", "4e", 0, 0.0986, 0.25], ["Ca", "8f", 0.1206, 0.3708, 0.972], ["Al", "8f", 0.2037, 0.124, 0.5892], ["P", "8f", 0.1136, 0.3281, 0.4765], ["P", "8f", 0.1558, 0.0859, 0.9359]], "relaxed_in": "r²SCAN", "starting_structure": "a calculated one from the Materials Project"}, "ground_state": {"method": "r²SCAN", "program": "our DFT code", "energy_above_hull_meV_per_atom": 0, "magnetic_order": "none"}, "notes_on_the_results": {"notes": ["As the Fermi level rises through the gap, the defect's charge goes from +1 to −1. (+1/−1) lies 1.30 eV above the valence-band top and 0.83 eV below the conduction-band bottom. It takes more than one electron at once (negative U), and there the charge 0 lies 0.65 eV higher.", "Counting from the valence-band top, the study from r²SCAN's energies, in HSE06's gap of 1.9 eV, has (+1/−1) at 1.15 eV. That puts (+1/−1) 0.78 eV below HSE06's conduction-band bottom.", "At a charge of +1, it has 1 P at 1.45 Å. At a charge of −1, it has 1 Al at 1.75 Å and 2 Ca at 2.04 to 2.19 Å."]}, "run_times": {"this_property": ["Our DFT code, r²SCAN DFPT permittivity and Born charges with their ground state (18 atoms, 48 k-points, further k-points of its own for the field's response): 70 s on 16 vCPUs (AMD EPYC).", "Our DFT code, RPA@r²SCAN dielectric matrix at one q-point with its ground state (18 atoms, 2 k-points, 1,671 empty bands, 150 eV screening cutoff): 50 s on 16 vCPUs (AMD EPYC).", "Our DFT code, DD-RSH-CAM single point (18 atoms, 36 k-points): 3.0 min on 16 vCPUs (AMD EPYC).", "Our DFT code, DD-RSH-CAM's screened stand-in single point with band energies (18 atoms, 36 k-points, bands at 1 k-point): 2.1 min on 16 vCPUs (AMD EPYC).", "Our DFT code, r²SCAN single point (18 atoms, 24 k-points): 9 s on 4 vCPUs (Intel Xeon Platinum 8375C).", "Our DFT code, HSE06 single point with band energies (18 atoms, 36 k-points, bands at 1 k-point): 3.3 min on 16 vCPUs (AMD EPYC).", "Our DFT code, r²SCAN single point with band energies (18 atoms, 50 k-points, bands at 4 k-points): 17 s on 4 vCPUs (Intel Xeon 6975P-C).", "Our DFT code, r²SCAN DFPT Γ-point phonons, permittivity and Born charges with their ground state (18 atoms, 48 k-points, further k-points of its own for the field's response): 5.5 min on 4 vCPUs (Intel Xeon 6975P-C).", "pydefect, finite-size charge corrections, 21 runs: 2 to 6 s each on 4 vCPUs (AMD EPYC), summing to 66 s.", "Its runs, timed or not, include those on the perfect crystal, and the semilocal search for the defect's structures."]}}